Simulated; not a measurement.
{"formula": "KGe", "space_group": "I4_1/acd", "property": "refractive index and optical absorption", "method": {"name": "r²SCAN by independent particles, moved to HSE06's gap, without excitons, local fields, phonons or spin–orbit coupling", "program": "dft", "known_error": "In our tests on 54 crystals with direct gaps over 1.2 eV, it missed the refractive index measured below the gap by 3% on average, while Abbe numbers were about a quarter too high, and absorption near the edge was often only half the measured."}, "notes": ["The onsets share the error of HSE06's gap. In our tests on 150 semiconductors to which it gave 1 to 4 eV, HSE06 missed the measured gap by 0.3 eV on average, and was up to about 1 eV too narrow in ionic ones.", "Coordinates of k are in the reciprocal axes of the conventional cell.", "The remaining notes are on the crystal's structure and ground state.", "A real form can lie above another if it is made at high pressure or temperature. DFT can also misrank two forms, as r²SCAN puts rutile above anatase, and hcp Co above bcc.", "The gap in r²SCAN is typically 20 to 30% too narrow, by our tests."], "caution": "Some of these results are doubtful; see the notes after them.", "structure": {"origin_choice": 2, "cell": {"a": 10.717, "c": 17.425}, "sites": [["K", "16e", 0.1404, 0, 0.25], ["K", "16f", 0.1222, 0.3722, 0.125], ["Ge", "32g", 0.0627, 0.1474, 0.4268]], "relaxed_in": "r²SCAN", "starting_structure": "a calculated one from the Materials Project"}, "values": {"refractive_index_at_long_wavelengths": 2.9, "electronic_permittivity": 8.41, "refractive_index_at_589_nm": 4.06, "refractive_index_at_589_nm_by_polarisation": {"across c": 4.0, "along c": 4.16}, "birefringence_at_long_wavelengths": 0.001, "birefringence_at_589_nm": 0.158, "abbe_number": null, "onset_of_direct_absorption_at_1_per_μm_eV": 1.77, "onset_above_band_gap_eV": 0.29, "onset_of_direct_absorption_at_10_per_μm_eV": 2.05, "direct_absorption_at_589_nm_per_μm": 14, "efficiency_of_an_ideal_solar_cell_0.5_μm_thick_by_direct_absorption_percent": 22.0}, "ground_state": {"method": "r²SCAN", "program": "dft", "energy_above_hull_meV_per_atom": 10, "magnetic_order": "none"}, "notes_on_the_results": {"notes": ["Every transition is moved up by 0.18 eV, which makes the least direct gap 1.74 eV, as in HSE06. The band gap in HSE06 is 1.48 eV, and without phonons nothing is absorbed between the two.", "The transition across r²SCAN's least direct gap, at a point near k = (0.48, 0.48, 0), is weak: its Kane energy 2|p|²/m is 0.88 eV, as a mean over polarisations (1.3 across c and 0.00 along c). Several states lie at each end, and the Kane energy is summed over those at one end. The first transition at that point whose mean Kane energy is 1 eV or more lies 0.14 eV higher.", "Some polarisation reaches 1 per μm at 1.76 eV, and at 1.84 eV all of them do, a spread of 0.09 eV. By axis, it is first reached at 1.76 eV across c and 1.84 eV along c.", "Up to 9 eV, the mean ε₂, smoothed by 0.1 eV, has a peak of 16 at 3.0 eV.", "Light of 589 nm lies above the direct gap, so the index there is the real part of a complex one, which we haven't tested and which can change fast with the wavelength. The mean index rises by 0.0652 from 656 to 486 nm, for an Abbe number of 46.8, which doesn't count, since the crystal absorbs at or near those wavelengths.", "Sunlight (AM1.5G) offers 29.6 mA/cm² above the band gap of 1.48 eV, of which a film 500 nm thick on a mirror, with no reflection at its front, absorbs 20.3 by direct transitions. With only the radiative loss of a perfect absorber with that gap, a film's efficiency would be 22.0%.", "The remaining notes are on the crystal's structure and ground state.", "The crystal lies 10 meV per atom above another structure of this formula, a measured one (COD 8102917) in space group P-43n."]}, "run_times": {"this_property": ["HSE06 single point with band energies (32 atoms, 2×2×2 k-mesh, bands at 2 k-points): 24 s on 32 vCPUs (Intel Xeon).", "r²SCAN single point with independent-particle optics (32 atoms, 16 k-points, 357 bands, k·p interpolation between the k-points): 5.2 min on 4 vCPUs (Intel Xeon).", "r²SCAN single point with independent-particle optics (32 atoms, 16 k-points, 1 k-point for the optics, 61 empty bands): 92 s on 4 vCPUs (Intel Xeon).", "Together these used 40 vCPU-minutes."]}}